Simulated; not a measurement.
{"formula": "Ra3Ti3O8", "space_group": "P-1", "property": "band gap", "method": {"name": "HSE06, without phonons or spin–orbit coupling", "program": "dft", "known_error": "In our tests on seven magnetic oxides of Ti or V, HSE06's gap was 0.9 to 2.2 eV wider than the measured one."}, "notes": ["Whether the gap is direct is judged in the zone of the magnetic cell, which is twice as large as the crystal's primitive cell and folds its bands.", "HSE06 can hold up moments and open a false gap in a compound that is really a metal, as many with one d electron or a mixed valence are.", "HSE06 with spin–orbit coupling isn't set up here for magnets.", "Spin–orbit coupling, which is left out, may change this gap.", "The remaining notes are on the crystal's structure and ground state.", "Nearly all the compounds of Ra from which the hull is built are copies of like elements' compounds, so a missing competing phase is likelier than usual.", "r²SCAN+U can choose the wrong magnetic order, or give one to a crystal that really has none.", "A U can give moments to a compound with one d electron that really has none, as it does the metal SrVO₃, and VO₂, whose ions really pair.", "With a U, an order of the d orbitals can distort a crystal far more than it really does."], "caution": "The crystal's structure or ground state is in some doubt; see the notes after the results.", "values": {"band_gap_eV": 0.65, "gap_type": "indirect", "least_direct_gap_eV": 0.82, "band_gap_with_spin_orbit_eV": null, "sizes_of_the_largest_moments_within_atomic_spheres_μB": {"Ti": 0.68}}, "structure": {"cell": {"a": 5.703, "b": 5.847, "c": 7.112, "alpha": 87.03, "beta": 89.11, "gamma": 61.46}, "sites": [["Ra", "1a", 0, 0, 0], ["Ra", "2i", 0.3375, 0.3263, 0.6712], ["Ti", "1b", 0, 0, 0.5], ["Ti", "2i", 0.3175, 0.3681, 0.1868], ["O", "1c", 0, 0.5, 0], ["O", "1e", 0.5, 0.5, 0], ["O", "2i", 0.1639, 0.1665, 0.3291], ["O", "2i", 0.1679, 0.6598, 0.3315], ["O", "2i", 0.3541, 0.8277, 0.6787]], "relaxed_in": "r²SCAN+U (U = 1.4 eV on Ti)", "starting_structure": "a guess, made by putting other elements into another crystal's structure, with its cell estimated from like compounds, by learned potentials and a fit to DFT's volumes"}, "ground_state": {"method": "r²SCAN+U", "program": "dft", "energy_above_hull_meV_per_atom": 35, "band_gap_eV": 0.27, "band_gap_with_spin_orbit_eV": 0.25, "magnetic_order": "antiferromagnetic"}, "notes_on_the_results": {"notes": ["The remaining notes are on the crystal's structure and ground state.", "The crystal's relaxation began in space group C2/m with 14 atoms in the primitive cell, and didn't keep that symmetry.", "The lowest calculated mixture of competing phases rests on the fitted energy of Ti, with which that metal's compounds are usually off by 0.1 eV for each of its atoms, and seldom by over 0.3. Alloys and other metal-rich compounds of Ti are left out in r²SCAN+U, and one of them might lower the mixture.", "Against the structure on which the magnetic orders were first compared, the lowest one's relaxation strains the crystal by up to 1.2% and shifts atoms by up to 0.07 Å."]}, "run_times": {"this_property": ["HSE06 single point with band energies, 3 runs (28 atoms, 12 k-points, spin-polarised): from 75 s (bands at 8 k-points) to 83 s (bands at 3 k-points) on 32 vCPUs (Intel Xeon), summing to 4.0 min.", "PBEsol+U single point, 2 runs (28 atoms, 8 k-points, spin-polarised): 32 to 44 s each on 4 vCPUs (AMD EPYC).", "PBEsol+U search for the lowest filling of the orbitals (28 atoms, 8 k-points, spin-polarised, light settings): 2.0 min on 4 vCPUs (AMD EPYC).", "Together these used 2.3 vCPU-hours."]}}